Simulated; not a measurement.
{"fragment": "cyclo[C(CH2CH3)CH2CHCHCHCH]", "formula": "C8H11", "face": "Mo(111)", "about": "Part of a network of reactions for the thermal atomic layer deposition of Mo on itself. The slab was cut from the crystal at rev-vdW-DF2's lattice (a = 3.149 Å), and is 9.7 Å thick, with its lowest 50% of atoms held. In rev-vdW-DF2 its surface energy is 8% above that of the lowest face that was tried, (110). In rev-vdW-DF2's tests of this slab with Cl, CO and an adatom, a finer k-mesh than the energies' moved an energy of adsorption by up to 0.03 eV (1.5%), a wider cell (where the site was the same) by 0.010 eV (0.6%), and more held layers by 0.06 eV (3.7%), where the percentages are of those energies' mean size.", "method": "Plane-wave PAW DFT. rev-vdW-DF2 made the structures and vibrations, from starts that learned potentials proposed, and r²SCAN+rVV10, optB88-vdW and RPBE are single points on those structures. optB88-vdW is close kin to rev-vdW-DF2, so their agreement shows little, and RPBE has no dispersion, so it binds large fragments too weakly. A star marks what is adsorbed. Each fragment is alone in its cell on a clean face, where a film that grows is crowded and rough. Energies are electronic, with no zero-point energy unless they say so. The slab is Mo84, with its lowest 42 atoms held, in a cell of 1.20 nm² by 27.5 Å, with a dipole correction. Its k-mesh is 2×2 shifted for structures and 3×3 shifted for energies, which are extrapolated from a Gaussian smearing of 0.2 eV. Each energy had a search for lower electronic states. rev-vdW-DF2's also tested for a magnet, and the other methods have spin only where it found one. Free molecules and solids were relaxed in rev-vdW-DF2 too, in cells and meshes of their own, and each method has one cutoff for them and the slab. Atoms count as bonded within 1.22 times the sum of their covalent radii plus 0.1 Å, and hollows of different stacking aren't told apart. Wavenumbers are with the slab held still, so by the reduced mass the stretch of a bond to one of its atoms is too low, by up to about half where that atom is much the lighter.", "search": "The learned potential PET-MAD relaxed 112 starts, which were made by docking it at random sites. It then tried 96 changes to the lowest. Another learned potential relaxed 144 more starts. DFT relaxed 5 of the proposed structures.", "known_errors": ["Against 9 binding energies of H, O and small molecules on Ru, Rh and Ir, derived from measurements, the mean absolute error was 0.33 eV (29% of the mean size) in rev-vdW-DF2, 0.49 (43%) in r²SCAN+rVV10, 0.33 (29%) in optB88-vdW and 0.29 (25%) in RPBE. In rev-vdW-DF2, all of them were too strong. RPBE's error is mostly that of NH₃ and two alkanes, which it binds too weakly or not at all. In rev-vdW-DF2, 7 differences between them of over 0.2 eV (0.61 on average) were 25% off, and 100% had the right sign. So rev-vdW-DF2 missed our pass mark (0.2 eV and 25%, with differences under 50% off and 85% right in sign). Trends between faces are barely tested. No measured case had a halogen, a precursor or a large ligand, or was on Mo or a compound.", "A random 75 early fragments were searched again, about three times as hard and from another seed. In rev-vdW-DF2 that found a state over 0.1 eV lower (3% of a mean formation energy) in 6 of them, by at most 0.8 eV. The larger ones among them had had about 50 to 65 starts on PET-MAD, where later ones have 112."], "first_starts_that_became_something_else_on_PET-MAD": {"cyclo[C(CH2CH3)CCHCHCHCH2]* + H*": 3, "cyclo[C(CH2CH3)CH2CHCCHCH]* + H*": 3, "cyclo[C(CH2CH3)CH2CHCHCCH]* + H*": 2, "PhEt* + H*": 1, "others": 2}, "formation_energy_eV": {"reaction": "8 CH4(g) → cyclo[C(CH2CH3)CH2CHCHCHCH]* + 10.5 H2(g)", "rev-vdW-DF2": 5.41, "r²SCAN+rVV10": 6.16, "optB88-vdW": 5.44, "RPBE": 8.25, "range": "2.84 eV, 45% of their mean size (0.75 eV without RPBE)", "signs": "agree"}, "in_rev-vdW-DF2": {"bonded": "C to 1 Mo (×5); H to 1 Mo (×2); C to 2 Mo", "bonds_to_the_slab_Å": {"C5–Mo(s)": [2.57], "H7–Mo(s)": [2.06], "C8–Mo(s)": [2.27], "C9–Mo(s)": [2.4], "C11–Mo(s)": [2.28, 2.51], "H12–Mo(s)": [2.13], "C13–Mo(s)": [2.44], "C15–Mo(s)": [2.32]}, "own_bonds_Å": {"C1–C5": 1.53, "C5–H7": 1.16, "C5–C8": 1.51, "C8–C9": 1.42, "C9–C11": 1.45, "C11–C13": 1.45, "C13–C15": 1.41, "C8–C17": 1.52, "C15–C17": 1.52}, "bader_charge_e": -0.85, "bader_charges_e": {"C1": 0.04, "C5": -0.01, "C8": -0.16, "C9": -0.17, "C11": -0.27, "C13": -0.16, "C15": -0.19, "C17": 0.06}, "work_function_eV": {"clean": 4.27, "with_it": 3.66}, "d_band_centre_of_the_bonded_atoms_when_clean_eV": -0.12, "largest_move_of_a_slab_atom_Å": 0.18, "wavenumbers_cm-1": "58 73 110 126 182 196 222 229 230 307 343 364 452 496 527 555 657 700 722 770 814 840 871 919 936 954 1012 1025 1044 1067 1118 1133 1147 1220 1253 1270 1286 1325 1343 1359 1387 1425 1433 1444 1468 1499 2290 2640 2804 2845 2943 2965 2984 3011 3015 3027 3030", "poses_and_their_eV_above_it_on_the_structures_mesh": [["C to 1 Mo (×5); H to 1 Mo (×2); C to 2 Mo", 0.0], ["C to 1 Mo (×3); C to 2 Mo (×2); H to 1 Mo", 0.08], ["C to 1 Mo (×6); H to 1 Mo (×2); C to 2 Mo", 0.12]], "structure_Å": "C1 0.00 0.00 3.67; H2 0.51 -0.29 4.60; H3 -1.05 0.22 3.89; H4 0.46 0.93 3.29; C5 0.10 -1.13 2.63; H6 -0.45 -2.02 2.97; H7 -0.56 -0.77 1.74; C8 1.48 -1.54 2.20; C9 2.42 -0.54 1.85; H10 2.15 0.52 1.92; C11 3.82 -0.82 1.59; H12 4.53 -0.03 1.97; C13 4.28 -2.18 1.87; H14 5.36 -2.31 1.96; C15 3.40 -3.23 2.21; H16 3.85 -4.09 2.74; C17 1.95 -2.95 2.53; H18 1.28 -3.69 2.03; H19 1.80 -3.10 3.62; Mo(s) 0.74 -0.89 0.16; Mo(s) 3.37 -1.32 -0.59; Mo(s) 5.10 0.68 0.04; Mo(s) 4.14 -3.85 0.11"}, "run_times": ["a search for a fragment's poses with the learned potential PET-MAD (103 atoms): 1,314 s on 16 vCPUs (Intel Xeon).", "relaxations with a learned potential, and not DFT (103 atoms): 22 s on one shared H100.", "rev-vdW-DF2 relaxation of a slab, 6 runs (84 to 103 atoms): 71 to 326 s each on 16 vCPUs (AMD EPYC, Intel Xeon).", "rev-vdW-DF2 single point on a slab, with a search for lower electronic states, 3 runs (84 to 103 atoms): 73 to 595 s each on 16 vCPUs (AMD EPYC, Intel Xeon).", "r²SCAN+rVV10 single point on a slab, with a search for lower electronic states, 2 runs (84 to 103 atoms): 220 to 766 s each on 16 vCPUs (AMD EPYC, Intel Xeon).", "optB88-vdW single point on a slab, with a search for lower electronic states, 2 runs (84 to 103 atoms): 70 to 111 s each on 16 vCPUs (AMD EPYC).", "RPBE single point on a slab, with a search for lower electronic states, 2 runs (84 to 103 atoms): 80 to 92 s each on 16 vCPUs (AMD EPYC).", "rev-vdW-DF2 force constants of an adsorbate by finite differences in the DFT code, 4 runs (103 atoms): 612 to 1,387 s each on 16 vCPUs (AMD EPYC, Intel Xeon)."]}